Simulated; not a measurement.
{"formula": "Sr2Rh4SnGe3", "space_group": "P-4m2", "property": "relaxed structure and formation energy", "method": {"name": "r²SCAN", "program": "dft", "known_error": "On alloys and other crystals with few anions or none in our tests, it missed measured formation enthalpies by 0.05 eV per atom and volumes by 1.5% on average. Its competing phases and elements may have used any of our builds. Put on one zero, their energies agreed within 0.13 meV per atom in nine of ten, but about one magnetic run in fifty ended in another state."}, "notes": ["A learned potential took the relaxation's first steps, and DFT finished it. No distortion of lower symmetry was looked for, except any that an order of spins or orbitals brings, so the crystal may be unstable against one.", "The values with spin–orbit coupling rest on a further run, with no atom moved. All the others leave it out.", "The hull is built from a list of measured and predicted phases of these elements, in the same method. Most of those were relaxed by a learned potential and then loosely by DFT, which in a few left the potential's cell as it was.", "In our tests the cohesive energies of 22 transition metals missed by 0.4 eV per atom on average, and a compound carries its elements' errors in proportion.", "The states at the Fermi level are averaged over about 0.1 eV.", "A label such as Rh1 counts that element's sites, in the structure's order.", "The formation energy is relative to fcc Sr (ferromagnetic in r²SCAN, unlike the real metal; the moments lower that metal by about 8 meV per Sr atom), fcc Rh, grey Sn and diamond Ge.", "Our list of phases has no other structure of this formula, so none was compared.", "r²SCAN puts grey tin, the reference for Sn, about 0.1 eV per atom too far below white tin, the metal (against the real difference in Mehl et al., arXiv:2010.07168). So a metal's formation energy can be about 0.1 eV too high for each Sn atom, as our fit to measured intermetallics also finds, with a wide scatter. That changes its energy above the hull only where elemental Sn is a competing phase."], "values": {"formation_energy_eV_per_atom": -0.731, "energy_above_hull_meV_per_atom": 76, "cohesive_energy_eV_per_atom": 4.76, "band_gap_eV": 0.0, "states_at_fermi_level_per_eV_per_atom": 0.46, "unenhanced_sommerfeld_coefficient_mJ_per_K2_per_mol_of_atoms": 1.08, "density_g_per_cm3": 7.87, "volume_Å3_per_atom": 19.48, "magnetic_order": "none", "formation_energy_with_spin_orbit_eV_per_atom": -0.729, "band_gap_with_spin_orbit_eV": 0.0, "states_at_fermi_level_with_spin_orbit_per_eV_per_atom": 0.46, "dimensions_of_bonding": 3, "is_polar": false, "nearest_neighbours_Å": {"Rh–Ge": 2.5, "Rh–Sn": 2.6, "Sr–Rh": 3.29}, "neighbours": {"Sr": "8 Rh (4 at 3.29 and 4 at 3.33 Å), 6 Ge (4 at 3.32 and 2 at 3.43 Å) and 2 Sn at 3.43 Å [1 more Ge at 3.78 Å]", "Rh1 and Rh2": "4 Ge at 2.50 Å, 4 Rh at 3.06 Å and 4 Sr at 3.33 Å", "Rh3": "3 Ge (1 at 2.52 and 2 at 2.60 Å), 2 Sn at 2.60 Å and 4 Sr at 3.29 Å", "Sn": "4 Rh at 2.60 Å, 4 Ge at 3.06 Å and 4 Sr at 3.43 Å [distorted cuboctahedron]", "Ge1": "4 Rh at 2.60 Å, 4 Sn at 3.06 Å and 4 Sr at 3.43 Å [distorted cuboctahedron]", "Ge2": "5 Rh (4 at 2.50 and 1 at 2.52 Å) and 4 Sr at 3.32 Å [1 more Sr at 3.78 Å]"}, "shortest_distances_of_other_pairs_Å": {"Ge–Ge": 3.94}, "lowest_mixture_of_other_formulas": [{"formula": "SrRh2Ge2", "space_group": "I4/mmm", "share_of_atoms": 0.75, "formation_energy_eV_per_atom": -0.85, "structure_is_from": "the Materials Project"}, {"formula": "SrRh2Sn2", "space_group": "P4/nmm", "share_of_atoms": 0.25, "formation_energy_eV_per_atom": -0.679, "structure_is_from": "OQMD"}], "energy_above_that_mixture_meV_per_atom": 76}, "structure": {"cell": {"a": 4.326, "c": 10.412}, "sites": [["Sr", "2g", 0, 0.5, 0.2437], ["Rh", "1a", 0, 0, 0], ["Rh", "1b", 0.5, 0.5, 0], ["Rh", "2g", 0, 0.5, 0.6389], ["Sn", "1c", 0.5, 0.5, 0.5], ["Ge", "1d", 0, 0, 0.5], ["Ge", "2g", 0, 0.5, 0.8805]], "relaxed_in": "r²SCAN", "before_relaxation": {"source": "a calculated one from the Alexandria database", "space_group": "P-4m2", "cell": {"a": 4.375, "c": 10.427}, "sites": [["Sr", "2g", 0, 0.5, 0.2433], ["Rh", "1a", 0, 0, 0], ["Rh", "1b", 0.5, 0.5, 0], ["Rh", "2g", 0, 0.5, 0.6386], ["Sn", "1c", 0.5, 0.5, 0.5], ["Ge", "1d", 0, 0, 0.5], ["Ge", "2g", 0, 0.5, 0.8796]]}}, "notes_on_the_results": {"notes": ["No lower state came from starting with parallel or opposed spins."]}, "run_times": {"relaxation_and_ground_state": ["The learned potential PET-MAD, first guess at the structure, which DFT may not use (10 atoms): 15 s on 4 vCPUs (AMD EPYC).", "r²SCAN single point, 8 runs (10 atoms): from 16 s (196 k-points, light settings) to 45 s (432 k-points) on 4 vCPUs (Intel Xeon), summing to 4.4 min.", "r²SCAN single point, 4 runs (20 atoms, spin-polarised, light settings): from 26 s (98 k-points) to 72 s (96 k-points) on 16 vCPUs (Intel Xeon), summing to 2.9 min.", "r²SCAN relaxation (10 atoms, 196 k-points, 5 steps): 37 s on 4 vCPUs (Intel Xeon).", "r²SCAN single point with band energies (10 atoms, 256 k-points, bands at 115 k-points): 19 s on 16 vCPUs (Intel Xeon).", "r²SCAN single point with density of states (10 atoms, 147 k-points, 1,176-point k-mesh for the density of states): 17 s on 16 vCPUs (Intel Xeon).", "r²SCAN+SOC single point with density of states (10 atoms, 147 k-points, 1,176-point k-mesh for the density of states): 46 s on 16 vCPUs (Intel Xeon).", "Together these used 90 vCPU-minutes."]}}